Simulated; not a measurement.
{"material": "amorphous SiO₂/largely crystalline HfO₂ with an oxide layer of 75% B and 25% Sm", "family": "dipole layers between amorphous silica and largely crystalline hafnia", "design": {"dopant": "Sm", "codopant": "B", "share": 75}, "added_cations_1e14_per_cm2": {"B": 5.44, "Sm": 1.81}, "method": "Learned potentials made this structure. NEP89 quenched the two films, and PET-MAD relaxed them, and then, with every mass set to 25 u, melted the middle of the stack at 5000 K, held it at 3200 K for 4.5 ps, cooled it to 1400 K in 9 ps and then to 100 K, and relaxed it. r²SCAN in our DFT code at 500 eV (PAW, Γ point, dipole correction) then relaxed it for up to 12 steps, towards 0.12 eV/Å. Atoms tagged 0 stayed where the potentials put them, and those tagged 2 moved as one body. The undoped stacks' and crystalline oxides' values were calculated beforehand in our DFT code, with the same PAW files. A threshold shift is the vacuum step of a blank, which is the same stack with a layer of HfO₂, less this stack's. The learned potential is poor for open 4f shells, so it melted Y in place of Sm, and only the DFT relaxation tells the two apart. There Sm is trivalent, with its 4f electrons held in the core, so their levels are left out of the gap.", "check_against_measurements": "This method missed its check: for six elements, differences between mean shifts were 0.32 V off, where 0.25 was allowed and predicting no change gives 0.44. That supports a large change's direction, and not its size. The other quantities are unchecked. No measured shift was compared for B. No measured shift was compared for Sm.", "limits": "There is no silicon channel, gate metal or fixed charge, and the layer was put at the interface by hand. The potentials have no explicit long-range electrostatics. PET-MAD's energies favour large dipoles more than r²SCAN's do, so it probably exaggerates differences between layers. The slab's free faces can set its gap. The melt's height is fixed by an assumed volume for each oxide, which the added thickness mostly repeats.", "note": "This is one small glass. Its step scatters from glass to glass by 0.6 to 1.2 V, depending on the layer, so only the mean of many is a prediction. A state's shares are as our DFT code divides it among the atoms, and another division would give other shares.", "caution": "Some of these results are doubtful; see the notes after them.", "zero_of_the_shifts": "The blank only adds HfO₂ to HfO₂, which should shift nothing, yet its vacuum step lies 0.26 ± 0.05 V from that of the stack with no layer, for an unknown cause. So the zero of these shifts is unsure by about that much, and those from the blank were mostly more negative than the measured ones. This layer's mean shift is negative from the blank and positive from the stack with no layer, so the calculation doesn't show which way it moves a threshold.", "threshold_shift_of_all_cells_V": {"mean": -0.208, "standard_error": 0.078, "cells": 127, "mean_from_the_stack_with_no_layer": 0.052}, "r2SCAN": {"vacuum_step_hafnia_less_silica_eV": -1.029, "slab_gap_eV": 4.49, "highest_filled_state_shares": {"O": 0.94, "Si": 0.0, "Hf": 0.03, "B": 0.02, "Sm": 0.01}, "lowest_empty_state_shares": {"O": 0.39, "Si": 0.0, "Hf": 0.61, "B": 0.0, "Sm": 0.0}, "threshold_shift_V": -0.073, "largest_force_left_eV_per_angstrom": 0.061, "dopants": {"B": {"effective_coordination_number": 2.95, "oxygen_bond_angstrom": 1.367, "share_of_its_oxygens_on_Si": 0.31, "share_of_its_oxygens_on_Hf": 0.62}, "Sm": {"effective_coordination_number": 5.72, "oxygen_bond_angstrom": 2.34, "share_of_its_oxygens_on_Si": 0.25, "share_of_its_oxygens_on_Hf": 0.83}}, "Si_O_Si_bridges": 44, "oxygens_on_one_Si": 8, "O_O_bonds": 0}, "structure_from_the_learned_potentials": {"cell_angstrom": [10.5, 10.5, 29.0], "elements": "O Si O Si O O Si Si O Si O Si O O O O Si O O O O Si Si O O O Si O O O O O Si O O O O Si O O O O Si O O Si Si Si O O O Si O O Si O O O O O O Si Si O O O O O Si Si Si Si O O O O O Hf O Hf O Hf O O O O Hf O O O Hf O O O Hf Hf O O O O O Hf O O O Hf O O O O O Hf Hf Hf Hf Hf Hf O O Hf O O O O Hf Hf O Hf O O Hf O Hf O O O O Hf Hf Hf O O O O O B O O O Sm B B O O O B B O O Sm O B O O", "tags": "11000111100000111010100001100110101010001001010000001100100111111111110012121112111122121221121111122122122212211212212221221212222211112212121111111111111111111111", "positions_angstrom": [[3.102, 0.025, 13.574], [7.45, 3.922, 10.932], [5.775, 4.204, 5.683], [0.482, 7.724, 6.326], [7.397, 4.171, 7.693], [2.938, 3.685, 10.095], [5.172, 9.89, 11.093], [3.224, 9.412, 14.781], [8.718, 4.125, 11.979], [7.151, 4.893, 6.246], [1.87, 5.605, 8.561], [2.647, 4.184, 8.572], [4.549, 8.046, 6.584], [10.038, 4.964, 7.557], [7.243, 2.704, 9.85], [7.669, 7.68, 9.842], [6.555, 6.502, 9.86], [0.224, 9.252, 5.782], [6.433, 9.948, 9.997], [6.677, 8.81, 7.697], [6.128, 4.016, 11.898], [1.114, 0.074, 6.234], [10.056, 5.0, 5.926], [2.691, 8.866, 8.487], [0.391, 0.531, 7.602], [1.933, 7.172, 10.824], [2.76, 3.967, 11.686], [0.072, 7.45, 7.902], [1.223, 1.496, 5.453], [10.265, 5.888, 10.066], [1.232, 9.524, 10.382], [8.544, 4.627, 5.422], [2.488, 8.565, 10.089], [0.797, 4.043, 5.446], [3.128, 2.697, 12.623], [3.434, 2.932, 5.737], [4.262, 0.758, 11.299], [5.918, 7.465, 7.215], [4.088, 4.281, 7.836], [10.306, 6.548, 5.444], [4.666, 9.54, 15.547], [8.363, 1.619, 7.787], [0.286, 5.98, 8.582], [1.334, 4.714, 11.837], [2.669, 10.062, 6.288], [9.187, 5.299, 13.057], [9.507, 0.617, 8.41], [7.537, 9.067, 9.042], [5.611, 6.534, 8.507], [2.092, 7.518, 6.274], [8.942, 9.605, 8.515], [4.738, 3.371, 6.64], [2.739, 2.234, 15.667], [9.997, 1.035, 9.917], [7.131, 2.637, 8.177], [1.788, 3.089, 7.699], [10.147, 6.494, 12.465], [5.706, 2.26, 7.41], [6.842, 6.506, 6.278], [5.534, 5.86, 13.84], [5.656, 6.532, 11.219], [0.374, 0.221, 11.029], [5.313, 5.359, 12.287], [7.479, 5.215, 9.99], [3.735, 5.112, 12.309], [3.978, 8.821, 10.689], [5.781, 9.549, 12.547], [1.523, 1.116, 11.716], [3.03, 1.081, 12.338], [0.756, 6.154, 11.327], [1.808, 2.898, 6.062], [3.081, 8.616, 6.922], [1.973, 0.543, 19.884], [1.988, 9.071, 23.574], [3.768, 0.438, 17.901], [5.488, 9.069, 23.57], [5.531, 7.904, 19.541], [0.158, 6.901, 19.474], [7.878, 6.021, 13.657], [3.739, 2.672, 23.136], [4.266, 5.944, 17.501], [3.921, 1.598, 19.478], [6.956, 0.734, 15.41], [9.792, 10.155, 12.079], [3.741, 4.141, 21.745], [7.241, 4.14, 21.754], [5.354, 4.139, 17.888], [1.997, 6.628, 23.519], [8.828, 7.943, 19.729], [0.238, 4.144, 21.758], [7.238, 2.667, 23.141], [0.527, 8.775, 18.824], [7.369, 8.0, 17.694], [8.988, 6.627, 23.526], [3.846, 6.731, 19.35], [0.088, 1.748, 19.49], [7.324, 0.038, 18.0], [6.606, 7.638, 14.914], [1.991, 5.994, 19.851], [1.992, 3.82, 23.566], [7.242, 1.415, 21.555], [6.546, 9.582, 14.349], [3.747, 6.669, 21.56], [0.231, 1.418, 21.56], [3.005, 7.858, 14.452], [5.491, 5.258, 22.042], [0.236, 9.39, 21.76], [7.241, 6.668, 21.564], [7.243, 5.078, 17.915], [3.737, 9.389, 21.754], [8.986, 3.818, 23.574], [9.216, 4.448, 18.101], [1.72, 3.143, 17.129], [3.74, 7.92, 23.147], [1.973, 9.916, 18.011], [0.238, 7.923, 23.154], [8.988, 5.259, 22.05], [3.347, 3.24, 18.378], [5.49, 1.375, 23.506], [7.239, 7.92, 23.15], [3.737, 1.414, 21.554], [9.099, 0.249, 19.822], [7.241, 9.387, 21.756], [5.49, 6.625, 23.52], [8.883, 9.247, 18.168], [0.237, 2.671, 23.144], [5.468, 0.237, 19.912], [5.49, 0.003, 22.037], [0.241, 6.67, 21.568], [8.986, 9.07, 23.578], [1.987, 0.006, 22.043], [5.486, 3.817, 23.567], [7.184, 6.737, 19.319], [3.235, 8.378, 18.296], [8.747, 2.662, 19.056], [9.024, 5.419, 19.932], [1.987, 1.379, 23.511], [8.987, 0.007, 22.044], [7.192, 1.427, 19.38], [1.992, 5.26, 22.044], [5.021, 1.928, 15.032], [8.985, 1.376, 23.517], [10.2, 6.131, 17.734], [5.417, 5.373, 19.817], [6.351, 2.508, 16.958], [0.254, 4.464, 15.386], [4.326, 3.978, 15.954], [10.031, 4.65, 14.263], [0.281, 9.811, 14.184], [5.398, 9.335, 17.882], [6.736, 6.55, 14.18], [0.486, 9.695, 15.515], [8.444, 9.452, 13.863], [0.926, 1.304, 17.689], [5.642, 2.751, 19.425], [4.001, 2.697, 15.511], [9.638, 9.79, 13.394], [1.568, 4.822, 15.646], [10.102, 9.572, 16.516], [3.535, 5.992, 15.37], [10.214, 3.664, 16.389], [6.162, 1.75, 15.815], [1.9, 9.733, 15.871], [0.596, 3.581, 18.887]]}, "structure_after_r2SCAN": {"cell_angstrom": [10.5, 10.5, 29.0], "elements": "O Si O Si O O Si Si O Si O Si O O O O Si O O O O Si Si O O O Si O O O O O Si O O O O Si O O O O Si O O Si Si Si O O O Si O O Si O O O O O O Si Si O O O O O Si Si Si Si O O O O O Hf O Hf O Hf O O O O Hf O O O Hf O O O Hf Hf O O O O O Hf O O O Hf O O O O O Hf Hf Hf Hf Hf Hf O O Hf O O O O Hf Hf O Hf O O Hf O Hf O O O O Hf Hf Hf O O O O O B O O O Sm B B O O O B B O O Sm O B O O", "tags": "11000111100000111010100001100110101010001001010000001100100111111111110012121112111122121221121111122122122212211212212221221212222211112212121111111111111111111111", "positions_angstrom": [[3.106, 0.129, 13.41], [7.443, 3.937, 10.904], [5.775, 4.204, 5.683], [0.482, 7.724, 6.326], [7.397, 4.171, 7.693], [2.961, 3.718, 10.091], [5.164, 9.968, 11.012], [3.238, 9.499, 14.576], [8.702, 4.169, 11.94], [7.151, 4.893, 6.246], [1.87, 5.605, 8.561], [2.647, 4.184, 8.572], [4.549, 8.046, 6.584], [10.038, 4.964, 7.557], [7.234, 2.706, 9.842], [7.678, 7.69, 9.842], [6.567, 6.514, 9.845], [0.224, 9.252, 5.782], [6.438, 9.985, 9.94], [6.677, 8.81, 7.697], [6.102, 4.037, 11.842], [1.114, 0.074, 6.234], [10.056, 5.0, 5.926], [2.691, 8.866, 8.487], [0.391, 0.531, 7.602], [1.916, 7.225, 10.803], [2.772, 4.044, 11.668], [0.072, 7.45, 7.902], [1.223, 1.496, 5.453], [10.256, 5.895, 10.058], [1.277, 9.606, 10.388], [8.544, 4.627, 5.422], [2.496, 8.607, 10.088], [0.797, 4.043, 5.446], [3.183, 2.776, 12.575], [3.434, 2.932, 5.737], [4.247, 0.837, 11.138], [5.918, 7.465, 7.215], [4.088, 4.281, 7.836], [10.306, 6.548, 5.444], [4.673, 9.608, 15.337], [8.363, 1.619, 7.787], [0.286, 5.98, 8.582], [1.342, 4.772, 11.812], [2.669, 10.062, 6.288], [9.196, 5.344, 13.0], [9.507, 0.617, 8.41], [7.537, 9.067, 9.042], [5.611, 6.534, 8.507], [2.092, 7.518, 6.274], [8.942, 9.605, 8.515], [4.738, 3.371, 6.64], [2.898, 2.345, 15.513], [10.008, 1.103, 9.874], [7.131, 2.637, 8.177], [1.788, 3.089, 7.699], [10.136, 6.562, 12.424], [5.706, 2.26, 7.41], [6.842, 6.506, 6.278], [5.594, 5.887, 13.778], [5.681, 6.573, 11.202], [0.4, 0.313, 10.982], [5.323, 5.393, 12.244], [7.474, 5.222, 9.954], [3.738, 5.198, 12.288], [3.993, 8.859, 10.668], [5.79, 9.676, 12.462], [1.527, 1.275, 11.611], [3.046, 1.191, 12.204], [0.75, 6.205, 11.306], [1.808, 2.898, 6.062], [3.081, 8.616, 6.922], [2.082, 0.697, 19.701], [2.1, 9.258, 23.388], [3.838, 0.607, 17.712], [5.6, 9.256, 23.384], [5.656, 8.048, 19.368], [0.283, 7.03, 19.284], [7.93, 6.079, 13.659], [3.851, 2.858, 22.95], [4.383, 6.079, 17.355], [4.026, 1.752, 19.301], [7.011, 0.7, 15.369], [9.784, 10.254, 11.992], [3.853, 4.328, 21.56], [7.352, 4.327, 21.569], [5.478, 4.277, 17.737], [2.109, 6.815, 23.333], [8.953, 8.084, 19.574], [0.35, 4.331, 21.572], [7.35, 2.854, 22.955], [0.637, 8.906, 18.643], [7.536, 8.115, 17.513], [9.1, 6.814, 23.34], [3.962, 6.891, 19.184], [0.195, 1.895, 19.32], [7.482, 0.175, 17.873], [6.585, 7.693, 14.848], [2.108, 6.142, 19.681], [2.104, 4.007, 23.38], [7.354, 1.602, 21.369], [6.588, 9.618, 14.233], [3.859, 6.856, 21.374], [0.343, 1.605, 21.374], [2.99, 7.978, 14.17], [5.603, 5.445, 21.857], [0.348, 9.576, 21.575], [7.353, 6.854, 21.378], [7.36, 5.208, 17.728], [3.849, 9.576, 21.568], [9.098, 4.005, 23.388], [9.325, 4.585, 17.927], [1.831, 3.225, 16.964], [3.852, 8.107, 22.961], [2.078, 10.06, 17.844], [0.35, 8.11, 22.968], [9.1, 5.446, 21.864], [3.444, 3.383, 18.205], [5.602, 1.562, 23.32], [7.35, 8.106, 22.964], [3.849, 1.601, 21.369], [9.217, 0.415, 19.666], [7.352, 9.574, 21.57], [5.602, 6.812, 23.334], [9.016, 9.389, 18.028], [0.349, 2.858, 22.958], [5.574, 0.411, 19.72], [5.601, 0.19, 21.851], [0.352, 6.857, 21.383], [9.098, 9.257, 23.392], [2.099, 0.193, 21.857], [5.598, 4.004, 23.381], [7.308, 6.887, 19.14], [3.327, 8.515, 18.128], [8.864, 2.817, 18.878], [9.144, 5.573, 19.737], [2.099, 1.566, 23.325], [9.099, 0.194, 21.858], [7.296, 1.605, 19.189], [2.103, 5.447, 21.858], [5.182, 2.013, 14.898], [9.096, 1.563, 23.331], [10.358, 6.238, 17.538], [5.538, 5.533, 19.641], [6.468, 2.541, 16.877], [0.32, 4.485, 15.238], [4.501, 4.072, 15.808], [10.079, 4.645, 14.129], [0.336, 9.774, 14.018], [5.528, 9.484, 17.656], [6.772, 6.594, 14.134], [0.554, 9.746, 15.353], [8.476, 9.423, 13.736], [1.005, 1.417, 17.509], [5.734, 2.925, 19.28], [4.163, 2.798, 15.37], [9.666, 9.795, 13.277], [1.634, 4.852, 15.462], [10.169, 9.697, 16.346], [3.58, 6.126, 15.221], [10.286, 3.717, 16.256], [6.273, 1.786, 15.734], [1.959, 9.814, 15.702], [0.726, 3.709, 18.723]]}, "notes_on_the_results": {"known_limit": "Where our DFT code holds a lanthanide's 4f shell in the core, it uses pslibrary's PAW files with an added f projector. That projector was set by agreement with VASP, so a repeat in VASP isn't wholly independent. "}, "run_times": ["melt and quench of 2 cells with the learned potential PET-MAD, 64 runs (164 atoms): 2,184 to 7,458 s each on 4 vCPUs (AMD EPYC, Intel Xeon).", "r²SCAN relaxation in our DFT code, 128 runs (164 atoms): 127 to 865 s each on 16 vCPUs (AMD EPYC, Intel Xeon).", "HSE06 single point in our DFT code, 4 runs (164 atoms): 640 to 742 s each on 16 vCPUs (AMD EPYC, Intel Xeon)."]}